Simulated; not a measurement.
{"formula": "BaYAgO3", "space_group": "P2_1/m", "property": "lattice thermal conductivity", "of": {"temperature_K": 300}, "method": {"name": "the phonons' Boltzmann equation with three-phonon, four-phonon and isotope scattering, and wave-like tunnelling between branches, on forces from r²SCAN", "program": "The DFT code, phono3py 4.13 and FourPhonon 1.3, with our own scripts for the force constants", "known_error": "In our test of r²SCAN near 300 K on 44 crystals that are bonded in three dimensions, it lay typically 13% above single crystals' measured values and 50% above polycrystals', and one in ten was off by a factor of 2."}, "notes": ["The crystal is taken as perfectly ordered, and any mixing of its elements on one kind of site, as in a solid solution, would usually lower the conductivity, and greatly if their masses differ widely.", "The conductivity is a mean over directions, for the perfect lattice as it is at 0 K, whether or not that survives to this temperature.", "The force constants were fitted to the forces in 118 randomly displaced supercells, with Born charges found by perturbation theory with r²SCAN.", "The strongest bonds set the cubic forces' share, which says little of a loosely held atom.", "The carriers' medians are weighted by the heat that each mode carries, and that of the free path needn't be the product of the other two. These medians follow whichever modes still carry the heat, so more scattering can raise them.", "Branches are counted from the lowest at each wavevector.", "The phonons' mesh has 945 wavevectors, and a listed mode's share of the heat is that of all its equivalent wavevectors together. The modes nearest Γ also stand for the longer waves that the mesh misses, so their shares, and those of the lowest frequencies, depend on the mesh.", "Tunnelling between branches is in the conductivity, and is left out of the shares of the heat and of the medians.", "Wavevectors q are in the reciprocal axes of the conventional cell.", "The remaining notes are on the crystal's structure and ground state.", "r²SCAN puts Cu's and Ag's filled d levels too high, so such a compound's gap is typically 0.8 to 1.5 eV too narrow, and can close."], "values": {"conductivity_W_per_m_K": 3.2, "conductivity_by_axis_W_per_m_K": {"a": 2.7, "b": 3.6, "c": 3.1}, "isotopically_pure_conductivity_W_per_m_K": 3.2, "conductivity_in_100_nm_grains_W_per_m_K": 2.2, "conductivity_by_axis_within_one_100_nm_grain_W_per_m_K": {"a": 1.9, "b": 2.8, "c": 2.0}, "frequency_below_which_heat_is_carried_in_100_nm_grains_cm-1": {"50%": 59, "90%": 214}, "percent_of_heat_by_the_lowest_three_branches_in_100_nm_grains": 47, "lattice_thermal_diffusivity_mm2_per_s": 1.6, "isochoric_heat_capacity_MJ_per_m3_K": 1.93, "heat_carriers": {"median_free_path_nm": 28, "median_speed_km_per_s": 2.0, "median_lifetime_ps": 14, "percent_of_heat_capacity_that_carries_half_the_heat": 1.0}, "frequency_below_which_heat_is_carried_cm-1": {"50%": 38, "90%": 169}, "percent_of_heat_by_frequency_cm-1": {"0 to 50": 59, "50 to 100": 18, "100 to 150": 10, "150 to 200": 5, "200 to 250": 1, "250 to 300": 1, "300 to 350": 1, "over 350": 4}, "percent_of_heat_by_branch": {"1": 22, "2": 23, "3": 16, "4": 4, "5": 2, "6": 1, "7 to 36": 32}, "modes_that_carry_the_most_heat": [{"branch": 3, "at": "q = (0, 0, 1/7)", "equivalent_wavevectors": 2, "frequency_cm-1": 28, "speed_km_per_s": 5.0, "lifetime_ps": 59, "percent_of_heat": 3.2}, {"branch": 3, "at": "q = (1/9, 0, −1/7)", "equivalent_wavevectors": 2, "frequency_cm-1": 28, "speed_km_per_s": 4.3, "lifetime_ps": 49, "percent_of_heat": 2.1}, {"branch": 3, "at": "q = (1/9, 0, 0)", "equivalent_wavevectors": 2, "frequency_cm-1": 24, "speed_km_per_s": 4.2, "lifetime_ps": 50, "percent_of_heat": 2.0}, {"branch": 1, "at": "q = (0, 0, 1/7)", "equivalent_wavevectors": 2, "frequency_cm-1": 6, "speed_km_per_s": 1.6, "lifetime_ps": 300, "percent_of_heat": 1.8}, {"branch": 2, "at": "q = (0, 1/15, 1/7)", "equivalent_wavevectors": 4, "frequency_cm-1": 22, "speed_km_per_s": 2.6, "lifetime_ps": 60, "percent_of_heat": 1.7}, {"branch": 1, "at": "q = (1/9, 1/15, 0)", "equivalent_wavevectors": 4, "frequency_cm-1": 13, "speed_km_per_s": 2.0, "lifetime_ps": 94, "percent_of_heat": 1.6}, {"branch": 2, "at": "q = (0, 0, 1/7)", "equivalent_wavevectors": 2, "frequency_cm-1": 8, "speed_km_per_s": 1.4, "lifetime_ps": 330, "percent_of_heat": 1.5}, {"branch": 3, "at": "q = (0, 1/15, 1/7)", "equivalent_wavevectors": 4, "frequency_cm-1": 35, "speed_km_per_s": 4.0, "lifetime_ps": 22, "percent_of_heat": 1.4}], "heat_capacity_weighted_anharmonic_linewidth_percent_of_frequency": 2.8, "cubic_forces_at_classical_thermal_displacements_percent_of_harmonic": 19, "four_phonon_percent_of_heat_carrying_phonons_scattering": 10, "tunnelling_percent_of_conductivity": 7}, "structure": {"cell": {"a": 6.893, "b": 3.608, "c": 9.23, "beta": 104.18}, "sites": [["Ag", "2e", 0.1848, 0.25, 0.0023], ["Ba", "2e", 0.4601, 0.25, 0.6918], ["Y", "2e", 0.0376, 0.25, 0.3439], ["O", "2e", 0.131, 0.25, 0.7741], ["O", "2e", 0.2825, 0.25, 0.2306], ["O", "2e", 0.8083, 0.25, 0.4976]], "relaxed_in": "r²SCAN", "starting_structure": "a calculated one from the Alexandria database"}, "ground_state": {"method": "r²SCAN", "program": "dft", "energy_above_hull_meV_per_atom": 62, "magnetic_order": "none"}, "notes_on_the_results": {"notes": ["The conductivity would be 14% higher without four-phonon scattering, and unchanged in the relaxation-time approximation.", "Our own correction for the longest sound waves, which phono3py's mesh samples poorly, gives 11% of the conductivity.", "The grains' walls are taken to scatter every phonon. The conductivity in grains includes 0.21 W/(m K) of tunnelling, which was calculated again with the walls' scattering added to the modes' widths. The values by axis within one grain include tunnelling.", "Tunnelling isn't calculated again for the mean values without four-phonon scattering and with one isotope of each element, but is held at 0.21 W/(m K).", "By the fitted force constants, the lowest optical mode at Γ is 51 cm⁻¹, with 68% of its kinetic energy on Ba and 16% on Y; and the lowest mode of the waves that double the cell, at q = (0, 0, 1/2), is 16 cm⁻¹, moving the atoms mostly along a, with 53% of its kinetic energy on Ba, 31% on Y and 16% on O. Under 40 cm⁻¹ the fit can be off by tens of cm⁻¹, and can hide a weak instability. A mode can be low because its atoms are heavy, so these shares needn't show which atom is held most loosely.", "A separate calculation of its harmonic spectrum, by frozen waves, found no imaginary mode at its own wavevectors."]}, "run_times": {"this_property": ["Drawing of randomly displaced supercells: 2 s on 4 vCPUs (AMD EPYC).", "r²SCAN single point, 74 runs: from 7 s (48 atoms, 2×2×2 k-mesh) to 18 s (48 atoms, 8 k-points) on 16 vCPUs, summing to 14 min.", "r²SCAN single point, 48 runs: from 16 s (60 atoms, 2 k-points) to 33 s (36 atoms, 2×2×2 k-mesh) on 4 vCPUs (AMD EPYC), summing to 21 min.", "r²SCAN DFPT permittivity and Born charges with their ground state (12 atoms, 72 k-points, further k-points of its own for the field's response): 18 s on 16 vCPUs (AMD EPYC).", "phono3py and FourPhonon, phonon Boltzmann transport with three-phonon scattering and randomly sampled four-phonon processes, after a fit of force constants to given forces (12 atoms, 945 three-phonon q-points): 7.2 min on 16 vCPUs (AMD EPYC).", "Together these used 7.1 vCPU-hours."]}}